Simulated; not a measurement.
{"formula": "CsCd2NpBr8", "space_group": "P-3", "property": "magnetic ground state among collinear orders", "method": {"name": "r²SCAN+rVV10", "program": "dft", "known_error": "On compounds of Ce, Yb and the actinides in our tests, it told rightly whether a magnet has a net moment or is an antiferromagnet in 29 of 41, and gave moments to 30 of 43 that have no magnetic order."}, "notes": ["The moments are spins alone, and a site's is that within a sphere whose radius is about 0.4 of its atom's shortest bond.", "The values with spin–orbit coupling rest on a further run, with no atom moved and the spins started along c. All the others leave it out. A small change in an actinide's spin doesn't show that the coupling matters little.", "A partly filled 5f shell has several states in r²SCAN, and a calculation can end in one that is up to 0.1 eV per atom above the lowest, with another gap and another ranking of the magnetic orders.", "The moments on neptunium are the spins alone, without the orbital moment, which opposes the spin and is usually as large or larger. The real moments on neptunium, and their order, may be quite different, or they may vanish.", "r²SCAN puts the filled 5f levels of neptunium too high and the empty ones too low, so the real gap may be much wider than r²SCAN's, as it was by 1.5 to 2 eV in our tests of three dioxides."], "caution": "Some of these results are doubtful; see the notes after them.", "values": {"magnetic_order": "ferromagnetic", "kind_of_order_is_decided_in_this_method": false, "net_moment_μB_per_formula_unit": 4.0, "magnetisation_T": 0.11, "site_moments_μB": {"Np": 3.76}, "with_spin_orbit": {"sizes_of_spin_moments_μB": {"Np": 3.62}, "net_spin_moment_μB_per_formula_unit": 3.88}, "without_it_on_the_same_k_points": {"sizes_of_spin_moments_μB": {"Np": 3.76}, "net_spin_moment_μB_per_formula_unit": 4.0}, "list_of_orders": [{"order": "spins opposed in none of the Np–Np pairs at 6.90 Å and all at 10.20 Å", "energy_meV_per_magnetic_atom": 0.0}, {"order": "parallel spins", "energy_meV_per_magnetic_atom": 0}, {"order": "spins opposed in 2/3 of the Np–Np pairs at 6.90 Å and all at 10.20 Å", "energy_meV_per_magnetic_atom": 0.1}, {"order": "spins opposed in 2/3 of the Np–Np pairs at 6.90 Å and none at 10.20 Å", "energy_meV_per_magnetic_atom": 0.4}]}, "structure": {"cell": {"a": 6.904, "c": 10.199}, "sites": [["Cs", "1a", 0, 0, 0], ["Cd", "2d", "1/3", "2/3", 0.2332], ["Np", "1b", 0, 0, 0.5], ["Br", "2d", "1/3", "2/3", -0.0139], ["Br", "6g", 0.0284, 0.3439, 0.6733]], "relaxed_in": "r²SCAN+rVV10", "starting_structure": "a calculated one from the Alexandria database"}, "ground_state": {"method": "r²SCAN+rVV10", "program": "dft", "energy_above_hull_meV_per_atom": 90}, "notes_on_the_results": {"notes": ["By their coarse meshes of k-points, the list's energies can be several meV off.", "The lowest orders that were compared lie within 1 meV per magnetic atom of each other, so in this method the crystal would order only below about 10 K, if at all, unless other pairs of spins couple more strongly.", "The magnetic order is undecided, since the lowest states are too close to rank with confidence. One of them has opposed spins and no net moment, and the values are for another.", "This is the lowest state found from four collinear starts. The list's distances and energies, per Np, are from rougher runs with fewer k-points, on the structure relaxed from parallel spins. With the full k-points, and relaxed only where that promised a gain, the best other state lies within 0.1 meV per Np of it."]}}